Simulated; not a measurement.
{"formula": "MoB2", "space_group": "R-3m", "property": "electric field gradients and quadrupole couplings", "method": {"name": "r²SCAN", "program": "dft", "known_error": "In our tests on 74 crystals, 83 quadrupole couplings of various elements lay typically 10% from the measured ones, and within 25% four times in five, though small ones can be far off."}, "notes": ["The gradients are for atoms at rest. Vzz is the tensor's principal value of largest size. A coupling is the size of eQVzz/h, for the isotope's tabulated quadrupole moment Q (Stone, IAEA, INDC(NDS)-0833, 2021). A site's number counts its element's sites in the structure's order."], "caution": "Some of these results are doubtful; see the notes after them.", "structure": {"cell": {"a": 3.014, "c": 20.861}, "sites": [["Mo", "6c", 0, 0, 0.0755], ["B", "6c", 0, 0, 0.1816], ["B", "6c", 0, 0, 0.3322]], "relaxed_in": "r²SCAN", "starting_structure": "a calculated one from the Materials Project"}, "values": {"sites": {"Mo": {"Vzz_1e21_V_per_m2": -4.55, "asymmetry": 0.0, "isotope": "95Mo", "quadrupole_coupling_size_MHz": 2.42, "highest_NQR_line_MHz": 0.726}, "B1": {"Vzz_1e21_V_per_m2": -0.75, "asymmetry": 0.0, "Vzz_axis": "along c", "isotope": "11B", "quadrupole_coupling_size_MHz": 0.734, "highest_NQR_line_MHz": 0.367}, "B2": {"Vzz_1e21_V_per_m2": 0.15, "asymmetry": 0.0, "Vzz_axis": "along c", "isotope": "11B", "quadrupole_coupling_size_MHz": 0.151, "highest_NQR_line_MHz": 0.075}}}, "ground_state": {"method": "r²SCAN", "program": "dft", "energy_above_hull_meV_per_atom": 0, "magnetic_order": "none"}, "notes_on_the_results": {"notes": ["By Löwdin's projections, B1's p orbital along the axis of Vzz holds 0.94 electrons, and the two across it 0.76 each on average; B2's p orbital along the axis of Vzz holds 0.90 electrons, and the two across it 0.85 each on average. These counts move charge from anions to cations, so they compare only between sites with like neighbours, and to about 0.03 electron. So small an imbalance says little about the gradient.", "At Mo, a coarser mesh of k-points may change the gradient by up to a quarter, or by 0.04 × 10²¹ V/m² where it is small."]}, "run_times": {"this_property": ["r²SCAN single point with electric field gradients (6 atoms, 7,744 k-points): 12 s on 16 vCPUs (Intel Xeon).", "r²SCAN single point with electric field gradients (6 atoms, 3,888 k-points): 6 s on 4 vCPUs (AMD EPYC).", "r²SCAN single point (6 atoms, 2,000 k-points): 8 s on 4 vCPUs (AMD EPYC).", "Together these used 4.1 vCPU-minutes."]}}